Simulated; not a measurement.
{"material": "amorphous La₁O₀.₉₁N₀.₃₉ on InSb", "family": "amorphous insulators on silicon, germanium and other cubic channels", "design": {"channel": "InSb", "host": "La", "guest": "La", "share": 0.1, "nitrogen": 0.3}, "what": "one periodic stack of amorphous La₁O₀.₉₁N₀.₃₉ and InSb(001), with two interfaces", "formula": "In48La71N31O72Sb40", "method": "A stack is periodic, with two abrupt interfaces on InSb(001), and has no native oxide, interlayer, hydrogen or fixed charge. Both of the channel's faces end in In. The insulator has just enough extra anions to take the electrons of the faces' cut bonds. The insulator was melted and quenched between the faces by the learned potential PET-MAD, with every mass set to 25 u, under restraints that keep the channel whole, its back bonds free of anions, the anions apart and the film unpolarised. Then r²SCAN relaxed it for up to about eight steps at one k-point, with the channel's inner planes held, and lined up the two sides by the potentials at their atoms. The insulator's edges are medians over 6 cells of the glass alone, which PET-MAD quenched and r²SCAN relaxed. They are from PBE0 with 1/ε∞ of exact exchange, in one snapshot of PET-MAD's zero-point and 300 K vibrations. The channel's edges are HSE06's at r²SCAN's lattice, with the valence edge raised as spin–orbit coupling raises r²SCAN's. The code is our DFT code, but for the channel's lattice and spin–orbit shift and the glass's ε∞, which are VASP's.", "check_against_measurements": {"summary": "This method failed its check, against internal photoemission from one group on 12 channels and photoemission from seven groups on silicon. Between channels, a change in the insulator's conduction edge over the channel's valence edge was 0.68 eV off (root mean square), where 0.5 was allowed and predicting no change gives 0.70. A change of insulator was 0.69 eV off for electrons, against 0.64, and 0.87 for holes, against 0.92. Without silica, both were about twice as far off as predicting no change. Against internal photoemission, the conduction edges of insulators other than silica lay 0.5 eV too low on silicon, on average, and 0.5 eV too high on germanium. Barriers for holes were 0.7 eV too high on average, and Al₂O₃'s and HfO₂'s on silicon 0.9 to 2.3 eV too high. Nine of the alloy channels weren't compared, SiGe among them. The channel's gap, which the barrier for electrons subtracts, is unchecked, as are the density, the permittivity and the bonds.", "properties": {}}, "caveats": ["The potential feels no long-range field, and it sets where the ions near the interface end up, and so the interface's dipole. Melting eight pairs again in r²SCAN moved their mean barriers by up to 0.7 eV, and the standard errors leave that out.", "A stack has a gap if r²SCAN gives it over 0.3 eV at its one k-point. The others are averaged in, and the mean is unsound if they are the majority.", "By our own rule, a cell is partly crystallised if its cations' strongest Bragg peak is over half a perfect crystal's. Glassy ones have 0.15 to 0.4 of it, and some lie between.", "The hybrid's gaps of these glasses can miss those of real films by about 2 eV either way. Silica's is 9.9 eV against a measured 8.9 (Afanas'ev and Stesmans, 2000)."], "caution": "Some of these results are doubtful; see the notes after them.", "this_stack": {"electron_barrier_ev": 1.887, "hole_barrier_ev": 0.895, "r2scan_gap_at_one_k_point_ev": 0.634}, "mean_of_all_stacks": {"electron_barrier_ev": 2.077, "hole_barrier_ev": 0.706, "percent_with_a_gap": 60.0}, "partly_crystallised": false, "strongest_bragg_peak_of_the_cations": 0.197, "mean_atom_of_the_channel_faces": {"bonds_to_insulator_anions": 1.688, "bonds_to_insulator_cations": 0.0, "bonds_along_the_face": 0.25, "share_with_under_four_bonds": 0.125}, "largest_force_left_ev_angstrom": 0.184, "quench_ps": 14.1, "structure_from_learned_potential": {"lattice_angstrom": [[13.113, 0.0, 0.0], [0.0, 13.113, 0.0], [0.0, 0.0, 37.631]], "sites_fractional": [["In", 0.0546, 0.0925, 0.4494], ["In", 0.2301, 0.1924, 0.4237], ["In", 0.963, 0.4594, 0.4363], ["In", 0.2791, 0.7627, 0.424], ["In", 0.5556, 0.0553, 0.4364], ["In", 0.7537, 0.2635, 0.4321], ["In", 0.4924, 0.532, 0.4511], ["In", 0.693, 0.6974, 0.4347], ["Sb", 0.1254, 0.3717, 0.3936], ["Sb", 0.3956, 0.1127, 0.3865], ["Sb", 0.1155, 0.8836, 0.3999], ["Sb", 0.3873, 0.6117, 0.3908], ["Sb", 0.6112, 0.392, 0.397], ["Sb", 0.8829, 0.121, 0.3965], ["Sb", 0.6232, 0.8751, 0.3986], ["Sb", 0.8713, 0.6238, 0.3969], ["In", 0.9964, 0.2461, 0.3492], ["In", 0.2438, 0.9904, 0.3492], ["In", 0.0031, 0.7552, 0.3512], ["In", 0.2469, 0.496, 0.3481], ["In", 0.5074, 0.261, 0.3484], ["In", 0.7556, 0.0016, 0.3508], ["In", 0.5013, 0.7524, 0.3486], ["In", 0.7467, 0.4975, 0.3502], ["Sb", 0.125, 0.125, 0.3049], ["Sb", 0.375, 0.375, 0.3049], ["Sb", 0.125, 0.625, 0.3049], ["Sb", 0.375, 0.875, 0.3049], ["Sb", 0.625, 0.125, 0.3049], ["Sb", 0.875, 0.375, 0.3049], ["Sb", 0.625, 0.625, 0.3049], ["Sb", 0.875, 0.875, 0.3049], ["In", 0.0, 0.0, 0.2613], ["In", 0.25, 0.25, 0.2613], ["In", 0.0, 0.5, 0.2613], ["In", 0.25, 0.75, 0.2613], ["In", 0.5, 0.0, 0.2613], ["In", 0.75, 0.25, 0.2613], ["In", 0.5, 0.5, 0.2613], ["In", 0.75, 0.75, 0.2613], ["Sb", 0.125, 0.375, 0.2178], ["Sb", 0.375, 0.125, 0.2178], ["Sb", 0.125, 0.875, 0.2178], ["Sb", 0.375, 0.625, 0.2178], ["Sb", 0.625, 0.375, 0.2178], ["Sb", 0.875, 0.125, 0.2178], ["Sb", 0.625, 0.875, 0.2178], ["Sb", 0.875, 0.625, 0.2178], ["In", 0.0, 0.25, 0.1742], ["In", 0.25, 0.0, 0.1742], ["In", 0.0, 0.75, 0.1742], ["In", 0.25, 0.5, 0.1742], ["In", 0.5, 0.25, 0.1742], ["In", 0.75, 0.0, 0.1742], ["In", 0.5, 0.75, 0.1742], ["In", 0.75, 0.5, 0.1742], ["Sb", 0.125, 0.125, 0.1307], ["Sb", 0.375, 0.375, 0.1307], ["Sb", 0.125, 0.625, 0.1307], ["Sb", 0.375, 0.875, 0.1307], ["Sb", 0.625, 0.125, 0.1307], ["Sb", 0.875, 0.375, 0.1307], ["Sb", 0.625, 0.625, 0.1307], ["Sb", 0.875, 0.875, 0.1307], ["In", 0.0033, 0.9945, 0.0869], ["In", 0.2507, 0.2528, 0.0877], ["In", 0.9997, 0.4972, 0.0867], ["In", 0.2551, 0.7474, 0.0869], ["In", 0.5085, 0.9901, 0.085], ["In", 0.7451, 0.2562, 0.0859], ["In", 0.5047, 0.496, 0.0852], ["In", 0.7558, 0.7512, 0.0844], ["Sb", 0.1323, 0.379, 0.0414], ["Sb", 0.3818, 0.1301, 0.0439], ["Sb", 0.1271, 0.8667, 0.0389], ["Sb", 0.3945, 0.6388, 0.0417], ["Sb", 0.6254, 0.3737, 0.0339], ["Sb", 0.8698, 0.1217, 0.0442], ["Sb", 0.6483, 0.8863, 0.0358], ["Sb", 0.8851, 0.6218, 0.0394], ["In", 0.0108, 0.2351, 0.005], ["In", 0.2253, 0.0388, 0.0035], ["In", 0.0409, 0.6922, 0.9909], ["In", 0.2472, 0.5283, 0.0035], ["In", 0.5364, 0.1941, 0.9946], ["In", 0.722, 0.0646, 0.9905], ["In", 0.544, 0.7412, 0.9941], ["In", 0.7301, 0.5374, 0.9938], ["La", 0.5879, 0.6866, 0.8148], ["La", 0.8784, 0.2339, 0.6263], ["O", 0.2517, 0.7171, 0.7427], ["O", 0.9557, 0.4484, 0.7174], ["La", 0.8274, 0.4989, 0.5855], ["O", 0.5979, 0.5012, 0.8224], ["La", 0.5386, 0.6902, 0.9087], ["N", 0.2828, 0.7647, 0.6274], ["N", 0.9335, 0.0418, 0.6535], ["O", 0.6418, 0.6595, 0.6116], ["O", 0.097, 0.1136, 0.9804], ["La", 0.1244, 0.7769, 0.7854], ["La", 0.2817, 0.5924, 0.6058], ["La", 0.294, 0.5359, 0.7695], ["La", 0.6788, 0.0246, 0.7779], ["O", 0.8515, 0.8354, 0.89], ["O", 0.0966, 0.9515, 0.593], ["N", 0.4175, 0.4295, 0.4841], ["La", 0.9526, 0.3136, 0.5097], ["O", 0.2978, 0.9936, 0.9543], ["O", 0.1713, 0.1959, 0.9057], ["O", 0.0463, 0.9752, 0.919], ["N", 0.6329, 0.1109, 0.8971], ["N", 0.2353, 0.154, 0.5875], ["La", 0.5825, 0.678, 0.5524], ["N", 0.4481, 0.6072, 0.5779], ["N", 0.8068, 0.016, 0.7381], ["N", 0.4028, 0.2348, 0.6803], ["La", 0.7787, 0.7306, 0.6411], ["O", 0.06, 0.3621, 0.8217], ["N", 0.5849, 0.0861, 0.7103], ["La", 0.3178, 0.0331, 0.809], ["O", 0.0489, 0.7941, 0.6695], ["La", 0.2837, 0.2661, 0.9496], ["N", 0.9142, 0.1181, 0.8616], ["N", 0.4578, 0.2483, 0.5436], ["La", 0.2456, 0.5395, 0.9137], ["La", 0.4149, 0.0403, 0.6916], ["La", 0.0816, 0.3703, 0.7567], ["O", 0.1663, 0.0816, 0.8335], ["La", 0.2869, 0.1305, 0.5243], ["O", 0.0208, 0.3325, 0.6399], ["O", 0.2215, 0.9799, 0.6624], ["La", 0.401, 0.2117, 0.6114], ["La", 0.7257, 0.0171, 0.6802], ["O", 0.7241, 0.3366, 0.7291], ["La", 0.7228, 0.2509, 0.9199], ["O", 0.7218, 0.0895, 0.5684], ["O", 0.1434, 0.2654, 0.5229], ["La", 0.7359, 0.4853, 0.8635], ["O", 0.9363, 0.6111, 0.8858], ["La", 0.7877, 0.4415, 0.6829], ["O", 0.4384, 0.5837, 0.6647], ["O", 0.5865, 0.8506, 0.7727], ["O", 0.607, 0.4396, 0.6746], ["O", 0.82, 0.5191, 0.9469], ["O", 0.6903, 0.9168, 0.626], ["La", 0.1316, 0.3115, 0.5824], ["O", 0.5775, 0.1833, 0.6198], ["N", 0.9638, 0.7805, 0.9531], ["La", 0.8654, 0.5536, 0.7668], ["La", 0.8858, 0.7768, 0.5305], ["La", 0.0055, 0.0285, 0.8105], ["La", 0.2886, 0.8106, 0.9644], ["O", 0.2296, 0.4682, 0.5469], ["O", 0.788, 0.9403, 0.821], ["N", 0.8077, 0.4319, 0.8079], ["O", 0.3141, 0.4326, 0.9634], ["O", 0.0551, 0.9115, 0.7588], ["La", 0.7855, 0.0035, 0.8798], ["La", 0.4892, 0.9669, 0.9167], ["O", 0.7383, 0.5821, 0.7214], ["La", 0.6001, 0.25, 0.6796], ["O", 0.8114, 0.8352, 0.6902], ["N", 0.6026, 0.3688, 0.8972], ["La", 0.8557, 0.7758, 0.8311], ["O", 0.8431, 0.5872, 0.5281], ["O", 0.0568, 0.4637, 0.4846], ["La", 0.5023, 0.4291, 0.9484], ["La", 0.9598, 0.4439, 0.9248], ["La", 0.8432, 0.1967, 0.7359], ["N", 0.386, 0.2365, 0.8198], ["N", 0.6151, 0.6225, 0.4752], ["O", 0.9993, 0.1747, 0.5842], ["O", 0.4002, 0.8512, 0.6946], ["O", 0.0274, 0.8618, 0.8368], ["La", 0.6543, 0.2757, 0.5704], ["La", 0.9599, 0.9222, 0.7031], ["O", 0.3565, 0.0733, 0.7518], ["O", 0.3812, 0.0502, 0.8766], ["La", 0.0546, 0.7735, 0.6058], ["N", 0.627, 0.6291, 0.9636], ["N", 0.8867, 0.9597, 0.5353], ["La", 0.2199, 0.8092, 0.6847], ["O", 0.2308, 0.8379, 0.9067], ["O", 0.8506, 0.348, 0.8874], ["O", 0.7872, 0.2719, 0.529], ["O", 0.9774, 0.4155, 0.5631], ["La", 0.4106, 0.8078, 0.7547], ["N", 0.6315, 0.4657, 0.5529], ["N", 0.315, 0.7913, 0.4758], ["O", 0.5424, 0.8567, 0.5518], ["O", 0.8697, 0.5644, 0.6429], ["La", 0.1013, 0.0841, 0.6359], ["N", 0.7533, 0.3676, 0.6179], ["La", 0.5547, 0.5582, 0.7168], ["La", 0.487, 0.2139, 0.8837], ["La", 0.3287, 0.7719, 0.8575], ["O", 0.3043, 0.2364, 0.4722], ["La", 0.4464, 0.4658, 0.8534], ["La", 0.9942, 0.1557, 0.9157], ["O", 0.4317, 0.0098, 0.6243], ["O", 0.7782, 0.1944, 0.6761], ["O", 0.952, 0.141, 0.4916], ["O", 0.7431, 0.1984, 0.7895], ["O", 0.1455, 0.026, 0.4928], ["N", 0.2958, 0.8554, 0.8055], ["La", 0.0654, 0.5617, 0.5391], ["La", 0.5795, 0.0015, 0.59], ["O", 0.4991, 0.8428, 0.8769], ["O", 0.12, 0.4357, 0.8921], ["O", 0.7529, 0.689, 0.788], ["N", 0.4566, 0.8071, 0.9513], ["La", 0.1732, 0.8513, 0.5028], ["O", 0.959, 0.2901, 0.9558], ["O", 0.6947, 0.6651, 0.8721], ["La", 0.8155, 0.6925, 0.9256], ["N", 0.4609, 0.2459, 0.9487], ["O", 0.9716, 0.6672, 0.8018], ["La", 0.7265, 0.4837, 0.4985], ["O", 0.9831, 0.2037, 0.7746], ["O", 0.2125, 0.4786, 0.6493], ["O", 0.428, 0.5476, 0.9118], ["La", 0.6464, 0.3542, 0.7824], ["La", 0.2865, 0.9358, 0.6007], ["N", 0.4703, 0.2703, 0.8137], ["La", 0.8942, 0.2755, 0.8264], ["La", 0.4854, 0.25, 0.481], ["La", 0.4296, 0.4404, 0.5469], ["N", 0.8458, 0.3751, 0.4614], ["N", 0.1756, 0.6314, 0.9658], ["La", 0.213, 0.02, 0.8974], ["N", 0.8763, 0.7891, 0.5931], ["O", 0.4539, 0.0543, 0.4831], ["La", 0.5626, 0.4967, 0.6187], ["N", 0.0575, 0.7437, 0.5369], ["N", 0.6533, 0.1598, 0.4629], ["O", 0.594, 0.7288, 0.6922], ["La", 0.7077, 0.7752, 0.7346], ["O", 0.0905, 0.5962, 0.6021], ["N", 0.2522, 0.385, 0.7371], ["La", 0.781, 0.0974, 0.5084], ["O", 0.4089, 0.3951, 0.6141], ["O", 0.8374, 0.0575, 0.9465], ["O", 0.3392, 0.3422, 0.8942], ["La", 0.4435, 0.889, 0.5008], ["O", 0.4725, 0.6448, 0.7659], ["La", 0.0639, 0.542, 0.838], ["La", 0.0511, 0.7889, 0.8948], ["La", 0.9641, 0.9478, 0.9714], ["La", 0.0433, 0.4979, 0.6572], ["La", 0.2276, 0.3931, 0.4863], ["La", 0.8502, 0.9702, 0.5975], ["La", 0.0377, 0.0543, 0.5415], ["La", 0.3815, 0.2588, 0.7463], ["O", 0.4893, 0.4036, 0.7432], ["La", 0.2045, 0.3044, 0.8532], ["O", 0.1772, 0.6586, 0.8662], ["O", 0.305, 0.9418, 0.537], ["O", 0.1224, 0.5332, 0.7785], ["O", 0.288, 0.4567, 0.8267], ["La", 0.3487, 0.4139, 0.677], ["O", 0.4471, 0.6438, 0.849], ["La", 0.4755, 0.7503, 0.6479]]}, "structure_after_r2scan": {"lattice_angstrom": [[13.113, 0.0, 0.0], [0.0, 13.113, 0.0], [0.0, 0.0, 37.631]], "sites_fractional": [["In", 0.0409, 0.0894, 0.449], ["In", 0.2184, 0.189, 0.4246], ["In", 0.9552, 0.4552, 0.4341], ["In", 0.2684, 0.7638, 0.4242], ["In", 0.5526, 0.0483, 0.4348], ["In", 0.7447, 0.262, 0.4321], ["In", 0.4846, 0.5262, 0.4506], ["In", 0.6876, 0.6881, 0.4326], ["Sb", 0.1231, 0.3716, 0.3929], ["Sb", 0.388, 0.1135, 0.3873], ["Sb", 0.1091, 0.8866, 0.3977], ["Sb", 0.3819, 0.6165, 0.3905], ["Sb", 0.6065, 0.3905, 0.3949], ["Sb", 0.8777, 0.1249, 0.395], ["Sb", 0.6276, 0.8726, 0.3969], ["Sb", 0.8704, 0.6244, 0.3959], ["In", 0.9968, 0.2463, 0.3489], ["In", 0.2438, 0.9909, 0.3492], ["In", 0.0013, 0.7533, 0.3508], ["In", 0.246, 0.4959, 0.3485], ["In", 0.5027, 0.2569, 0.3485], ["In", 0.7555, 0.0007, 0.3504], ["In", 0.5012, 0.7528, 0.3488], ["In", 0.7455, 0.4963, 0.3503], ["Sb", 0.125, 0.125, 0.3049], ["Sb", 0.375, 0.375, 0.3049], ["Sb", 0.125, 0.625, 0.3049], ["Sb", 0.375, 0.875, 0.3049], ["Sb", 0.625, 0.125, 0.3049], ["Sb", 0.875, 0.375, 0.3049], ["Sb", 0.625, 0.625, 0.3049], ["Sb", 0.875, 0.875, 0.3049], ["In", 0.0, 0.0, 0.2613], ["In", 0.25, 0.25, 0.2613], ["In", 0.0, 0.5, 0.2613], ["In", 0.25, 0.75, 0.2613], ["In", 0.5, 0.0, 0.2613], ["In", 0.75, 0.25, 0.2613], ["In", 0.5, 0.5, 0.2613], ["In", 0.75, 0.75, 0.2613], ["Sb", 0.125, 0.375, 0.2178], ["Sb", 0.375, 0.125, 0.2178], ["Sb", 0.125, 0.875, 0.2178], ["Sb", 0.375, 0.625, 0.2178], ["Sb", 0.625, 0.375, 0.2178], ["Sb", 0.875, 0.125, 0.2178], ["Sb", 0.625, 0.875, 0.2178], ["Sb", 0.875, 0.625, 0.2178], ["In", 0.0, 0.25, 0.1742], ["In", 0.25, 0.0, 0.1742], ["In", 0.0, 0.75, 0.1742], ["In", 0.25, 0.5, 0.1742], ["In", 0.5, 0.25, 0.1742], ["In", 0.75, 0.0, 0.1742], ["In", 0.5, 0.75, 0.1742], ["In", 0.75, 0.5, 0.1742], ["Sb", 0.125, 0.125, 0.1307], ["Sb", 0.375, 0.375, 0.1307], ["Sb", 0.125, 0.625, 0.1307], ["Sb", 0.375, 0.875, 0.1307], ["Sb", 0.625, 0.125, 0.1307], ["Sb", 0.875, 0.375, 0.1307], ["Sb", 0.625, 0.625, 0.1307], ["Sb", 0.875, 0.875, 0.1307], ["In", 0.9995, 0.9976, 0.0871], ["In", 0.2537, 0.2502, 0.0882], ["In", 0.9943, 0.5023, 0.0887], ["In", 0.2514, 0.7508, 0.0863], ["In", 0.5107, 0.9877, 0.0866], ["In", 0.746, 0.2564, 0.0854], ["In", 0.5021, 0.4961, 0.0854], ["In", 0.7559, 0.75, 0.0846], ["Sb", 0.1295, 0.3845, 0.0478], ["Sb", 0.3796, 0.1181, 0.047], ["Sb", 0.1148, 0.867, 0.0391], ["Sb", 0.3857, 0.6335, 0.0425], ["Sb", 0.6157, 0.3695, 0.035], ["Sb", 0.8695, 0.1215, 0.0433], ["Sb", 0.6428, 0.8821, 0.0369], ["Sb", 0.8729, 0.6127, 0.0403], ["In", 0.0183, 0.2404, 0.0096], ["In", 0.2257, 0.031, 0.0049], ["In", 0.0273, 0.6849, 0.9926], ["In", 0.2349, 0.5246, 0.0042], ["In", 0.5185, 0.1899, 0.9958], ["In", 0.707, 0.0653, 0.9934], ["In", 0.5278, 0.7401, 0.9954], ["In", 0.7106, 0.5331, 0.994], ["La", 0.5669, 0.6745, 0.8156], ["La", 0.8537, 0.2227, 0.6275], ["O", 0.2284, 0.7008, 0.7409], ["O", 0.9491, 0.4409, 0.7177], ["La", 0.8331, 0.4836, 0.5881], ["O", 0.5778, 0.4852, 0.8231], ["La", 0.5165, 0.6839, 0.9099], ["N", 0.2521, 0.7483, 0.6286], ["N", 0.9125, 0.0397, 0.6549], ["O", 0.6113, 0.6618, 0.6188], ["O", 0.1368, 0.1518, 0.9872], ["La", 0.1015, 0.761, 0.7853], ["La", 0.2595, 0.5765, 0.6026], ["La", 0.2703, 0.5326, 0.7701], ["La", 0.6589, 0.0148, 0.7757], ["O", 0.8305, 0.8288, 0.8924], ["O", 0.0821, 0.945, 0.5925], ["N", 0.4098, 0.4228, 0.4829], ["La", 0.9403, 0.3087, 0.5075], ["O", 0.2823, 0.9878, 0.9542], ["O", 0.1446, 0.1864, 0.9053], ["O", 0.0276, 0.9774, 0.9285], ["N", 0.6036, 0.0968, 0.8969], ["N", 0.2161, 0.1556, 0.5894], ["La", 0.563, 0.6735, 0.5574], ["N", 0.4266, 0.6019, 0.5793], ["N", 0.7903, 0.0134, 0.7378], ["N", 0.38, 0.2218, 0.6802], ["La", 0.765, 0.7261, 0.6412], ["O", 0.041, 0.3504, 0.8227], ["N", 0.566, 0.0734, 0.7149], ["La", 0.293, 0.0167, 0.8078], ["O", 0.0199, 0.7828, 0.6694], ["La", 0.2541, 0.2525, 0.9505], ["N", 0.8951, 0.1033, 0.8648], ["N", 0.4369, 0.2381, 0.5422], ["La", 0.2237, 0.5302, 0.9141], ["La", 0.3847, 0.0301, 0.692], ["La", 0.0665, 0.3613, 0.7573], ["O", 0.1433, 0.0546, 0.8341], ["La", 0.2663, 0.131, 0.5278], ["O", 0.9662, 0.3546, 0.6384], ["O", 0.2056, 0.97, 0.662], ["La", 0.3863, 0.2001, 0.6122], ["La", 0.7054, 0.0184, 0.6808], ["O", 0.7362, 0.3624, 0.7404], ["La", 0.6873, 0.2331, 0.9207], ["O", 0.7085, 0.0889, 0.569], ["O", 0.1285, 0.2627, 0.5239], ["La", 0.714, 0.4735, 0.8669], ["O", 0.916, 0.6078, 0.886], ["La", 0.7785, 0.4264, 0.6825], ["O", 0.4196, 0.5594, 0.6687], ["O", 0.566, 0.829, 0.7761], ["O", 0.6009, 0.4259, 0.6756], ["O", 0.7955, 0.5075, 0.9469], ["O", 0.6791, 0.9162, 0.626], ["La", 0.1129, 0.3155, 0.585], ["O", 0.5646, 0.1707, 0.6219], ["N", 0.9427, 0.7641, 0.9546], ["La", 0.8357, 0.5306, 0.7675], ["La", 0.866, 0.7729, 0.5299], ["La", 0.975, 0.0084, 0.81], ["La", 0.2684, 0.8048, 0.9643], ["O", 0.2142, 0.4682, 0.5468], ["O", 0.786, 0.9278, 0.8203], ["N", 0.7988, 0.4223, 0.8161], ["O", 0.2883, 0.422, 0.965], ["O", 0.0301, 0.8958, 0.759], ["La", 0.763, 0.9916, 0.8782], ["La", 0.463, 0.9621, 0.9171], ["O", 0.7205, 0.5816, 0.7188], ["La", 0.5685, 0.2438, 0.6851], ["O", 0.7824, 0.8341, 0.6901], ["N", 0.5778, 0.3592, 0.8973], ["La", 0.8341, 0.7566, 0.8325], ["O", 0.8413, 0.5759, 0.5291], ["O", 0.0485, 0.4584, 0.4816], ["La", 0.4738, 0.4139, 0.9474], ["La", 0.9391, 0.4315, 0.9268], ["La", 0.8284, 0.1941, 0.7389], ["N", 0.3574, 0.2271, 0.8208], ["N", 0.6106, 0.6144, 0.4731], ["O", 0.9814, 0.1677, 0.5866], ["O", 0.3705, 0.8431, 0.6947], ["O", 0.0091, 0.8424, 0.8381], ["La", 0.6398, 0.27, 0.5714], ["La", 0.9354, 0.9159, 0.7037], ["O", 0.3258, 0.0687, 0.7508], ["O", 0.3536, 0.0393, 0.8756], ["La", 0.0366, 0.765, 0.6052], ["N", 0.6199, 0.6372, 0.9649], ["N", 0.869, 0.9563, 0.5344], ["La", 0.1927, 0.8004, 0.6856], ["O", 0.2074, 0.8285, 0.9073], ["O", 0.8357, 0.322, 0.8937], ["O", 0.7696, 0.2746, 0.5275], ["O", 0.9703, 0.4051, 0.5591], ["La", 0.398, 0.7844, 0.752], ["N", 0.6088, 0.464, 0.5528], ["N", 0.3015, 0.784, 0.4764], ["O", 0.5241, 0.8521, 0.5534], ["O", 0.8541, 0.561, 0.6447], ["La", 0.0871, 0.0756, 0.635], ["N", 0.7348, 0.3626, 0.6153], ["La", 0.5398, 0.5342, 0.7192], ["La", 0.4566, 0.204, 0.8814], ["La", 0.3066, 0.7628, 0.8572], ["O", 0.29, 0.2289, 0.4731], ["La", 0.4255, 0.4579, 0.8542], ["La", 0.9637, 0.1503, 0.9185], ["O", 0.4122, 0.001, 0.6242], ["O", 0.7558, 0.2105, 0.6808], ["O", 0.9347, 0.1369, 0.4906], ["O", 0.7226, 0.1845, 0.7909], ["O", 0.1258, 0.021, 0.4919], ["N", 0.277, 0.8388, 0.8041], ["La", 0.0443, 0.5606, 0.5357], ["La", 0.5649, 0.9962, 0.5913], ["O", 0.4746, 0.8329, 0.8785], ["O", 0.0981, 0.4267, 0.8935], ["O", 0.7299, 0.6708, 0.789], ["N", 0.437, 0.8018, 0.9536], ["La", 0.1575, 0.8478, 0.5028], ["O", 0.9696, 0.2917, 0.9607], ["O", 0.6726, 0.656, 0.8733], ["La", 0.7927, 0.684, 0.9264], ["N", 0.4399, 0.2325, 0.95], ["O", 0.947, 0.6531, 0.8014], ["La", 0.717, 0.4782, 0.501], ["O", 0.9654, 0.1888, 0.7772], ["O", 0.1844, 0.4365, 0.6388], ["O", 0.4043, 0.5438, 0.9144], ["La", 0.6279, 0.3372, 0.7864], ["La", 0.272, 0.9183, 0.6015], ["N", 0.4458, 0.2537, 0.8138], ["La", 0.8795, 0.2629, 0.8297], ["La", 0.4716, 0.2401, 0.4809], ["La", 0.4219, 0.434, 0.5464], ["N", 0.8356, 0.3764, 0.4592], ["N", 0.1599, 0.6256, 0.9674], ["La", 0.1846, 0.0118, 0.8961], ["N", 0.8565, 0.7825, 0.5917], ["O", 0.456, 0.0422, 0.4804], ["La", 0.5542, 0.4849, 0.6204], ["N", 0.038, 0.7427, 0.5356], ["N", 0.6452, 0.1568, 0.4609], ["O", 0.5455, 0.7159, 0.7035], ["La", 0.6869, 0.7589, 0.7351], ["O", 0.0654, 0.5877, 0.6003], ["N", 0.2376, 0.3837, 0.7353], ["La", 0.7647, 0.0943, 0.5089], ["O", 0.4067, 0.3824, 0.6138], ["O", 0.8113, 0.0514, 0.9483], ["O", 0.3225, 0.3379, 0.8954], ["La", 0.4281, 0.8852, 0.5025], ["O", 0.446, 0.6176, 0.7681], ["La", 0.0356, 0.529, 0.8386], ["La", 0.0316, 0.7719, 0.8949], ["La", 0.9298, 0.9267, 0.9722], ["La", 0.0271, 0.5017, 0.6598], ["La", 0.2169, 0.3875, 0.4886], ["La", 0.8355, 0.965, 0.5973], ["La", 0.0197, 0.0509, 0.5416], ["La", 0.3608, 0.2484, 0.7493], ["O", 0.4998, 0.3578, 0.7393], ["La", 0.1856, 0.2963, 0.854], ["O", 0.1537, 0.6468, 0.8664], ["O", 0.2878, 0.9375, 0.5372], ["O", 0.0999, 0.5238, 0.7796], ["O", 0.2686, 0.4422, 0.8276], ["La", 0.3199, 0.397, 0.6745], ["O", 0.4263, 0.6344, 0.8508], ["La", 0.4495, 0.7273, 0.6519]]}, "definitions": "The barrier for holes is the channel's valence edge less the insulator's, and that for electrons is the insulator's conduction edge less the channel's. By our own rule, the glass's valence edge passes over one filled level for every 20 anions, which in oxides usually puts it 0.2 to 0.7 eV under the highest, and with nitrogen can put it further. Its conduction edge passes over up to as many empty levels that are spread over fewer than ten atoms.", "notes_on_the_results": {"caveats": ["The channel has next to no gap in this calculation, and any that the real one has would lower the barrier for electrons."]}, "run_times": ["r²SCAN and HSE06 on the channel's crystal in our DFT code (8 atoms): 59 s on 16 vCPUs (AMD EPYC).", "melt, quench and vibrations of the glass with PET-MAD, 6 runs (92 atoms): 809 to 1,671 s each on 4 vCPUs (AMD EPYC, Intel Xeon).", "r²SCAN relaxation of the glass in our DFT code, 6 runs (92 atoms): 412 to 1,314 s each on 16 vCPUs (AMD EPYC).", "levels of the glass in our DFT code, once with HSE06 and twice with dielectric-dependent PBE0, 6 runs (92 atoms): 327 to 481 s each on 16 vCPUs (AMD EPYC).", "melt and quench of the insulator on the channel with PET-MAD, 10 runs (262 atoms): 718 to 1,520 s each on 16 vCPUs (AMD EPYC, Intel Xeon).", "r²SCAN relaxation of the stack in our DFT code, 10 runs (262 atoms): 1,442 to 2,694 s each on 16 vCPUs (Intel Xeon)."]}